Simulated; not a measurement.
{"formula": "Rh2Te3", "space_group": "R-3c", "property": "relaxed structure and formation energy", "method": {"name": "r²SCAN", "program": "dft", "known_error": "On compounds other than oxides and halides in our tests, it missed measured formation enthalpies by 0.06 eV per atom and volumes by 1.6% on average. Its competing phases and elements may have used any of our builds. Put on one zero, their energies agreed within 0.13 meV per atom in nine of ten, but about one magnetic run in fifty ended in another state."}, "notes": ["A learned potential took the relaxation's first steps, and DFT finished it. No distortion of lower symmetry was looked for, except any that an order of spins or orbitals brings, so the crystal may be unstable against one.", "The values with spin–orbit coupling rest on a further run, with no atom moved. All the others leave it out.", "The hull is built from a list of measured and predicted phases of these elements, in the same method. Most of those were relaxed by a learned potential and then loosely by DFT, which in a few left the potential's cell as it was.", "In our tests the cohesive energies of 22 transition metals missed by 0.4 eV per atom on average, and a compound carries its elements' errors in proportion.", "The states at the Fermi level are averaged over about 0.1 eV.", "The formation energy is relative to fcc Rh and trigonal Te."], "values": {"formation_energy_eV_per_atom": -0.43, "energy_above_hull_meV_per_atom": 11, "cohesive_energy_eV_per_atom": 3.97, "band_gap_eV": 0.0, "states_at_fermi_level_per_eV_per_atom": 0.3, "unenhanced_sommerfeld_coefficient_mJ_per_K2_per_mol_of_atoms": 0.71, "density_g_per_cm3": 8.43, "volume_Å3_per_atom": 23.18, "magnetic_order": "none", "formation_energy_with_spin_orbit_eV_per_atom": -0.422, "band_gap_with_spin_orbit_eV": 0.0, "states_at_fermi_level_with_spin_orbit_per_eV_per_atom": 0.34, "dimensions_of_bonding": 3, "is_polar": false, "nearest_neighbours_Å": {"Rh–Te": 2.63}, "neighbours": {"Rh": "6 Te (3 at 2.63 and 3 at 2.70 Å) [RhTe₆ octahedron, angles 82 to 102°]", "Te": "4 Rh (2 at 2.63 and 2 at 2.70 Å)"}, "shortest_distances_of_other_pairs_Å": {"Rh–Rh": 3.54}, "lowest_mixture_of_other_formulas": [{"formula": "Rh3Te4", "space_group": "C2/m", "share_of_atoms": 0.7, "formation_energy_eV_per_atom": -0.429, "structure_is_from": "the Materials Project"}, {"formula": "RhTe2", "space_group": "C2/m", "share_of_atoms": 0.3, "formation_energy_eV_per_atom": -0.469, "structure_is_by_analogy": true}], "energy_above_that_mixture_meV_per_atom": 11}, "structure": {"cell": {"a": 6.778, "c": 17.481}, "sites": [["Rh", "12c", 0, 0, 0.1489], ["Te", "18e", 0.3021, 0, 0.25]], "relaxed_in": "r²SCAN", "before_relaxation": {"source": "a calculated one, made by putting other elements into a structure from the Materials Project or the Crystallography Open Database and relaxing it with the learned potential PET-OMat", "space_group": "R-3c", "cell": {"a": 6.856, "c": 17.23}, "sites": [["Rh", "12c", 0, 0, 0.1484], ["Te", "18e", 0.3022, 0, 0.25]]}}, "notes_on_the_results": {"notes": ["Through its 6 Te, Rh shares a face with 1 Rh, edges with 3 Rh, and corners with 9 Rh (Rh–Te–Rh 119 to 132°).", "Another structure of this formula, one built by analogy with a form of Rh₂Se₃, in space group Pbcn, lies 9 meV per atom below the crystal. That structure has a formation energy of −0.439 eV per atom and 22.4 Å³ per atom, and is listed with 20 atoms in its primitive cell. On its own mesh of k-points, that structure's gap is zero in r²SCAN.", "The RhTe₂ in the mixture lies 37 meV per atom below a measured form, which is in space group Pa-3 (COD 4124648).", "The relaxed crystal is itself among the listed phases, one built by analogy with a form of Rh₂S₃.", "No lower state came from starting with parallel spins."]}, "run_times": {"relaxation_and_ground_state": ["r²SCAN single point, 5 runs (10 atoms): from 6 s (162 k-points, light settings) to 20 s (432 k-points) on 4 vCPUs, summing to 58 s.", "r²SCAN relaxation (10 atoms, 6×6×6 k-mesh, 4 steps): 13 s on 4 vCPUs (Intel Xeon 6975P-C).", "r²SCAN single point with band energies (10 atoms, 6×6×6 k-mesh, bands at 111 k-points): 70 s on 4 vCPUs (Intel Xeon Platinum 8488C).", "r²SCAN single point with density of states (10 atoms, 108 k-points, 864-point k-mesh for the density of states): 22 s on 4 vCPUs (Intel Xeon 6975P-C).", "r²SCAN+SOC single point with density of states (10 atoms, 108 k-points, 864-point k-mesh for the density of states): 2.6 min on 4 vCPUs (Intel Xeon Platinum 8259CL).", "Together these used 21 vCPU-minutes."]}}